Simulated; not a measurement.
{"material": "amorphous SiO₂/largely crystalline HfO₂ with an oxide layer of 50% Ge and 50% Mo", "family": "dipole layers between amorphous silica and largely crystalline hafnia", "design": {"dopant": "Mo", "codopant": "Ge", "share": 50}, "added_cations_1e14_per_cm2": {"Ge": 3.63, "Mo": 3.63}, "method": "Learned potentials made this structure. NEP89 quenched the two films, and PET-MAD relaxed them, and then, with every mass set to 25 u, melted the middle of the stack at 5000 K, held it at 3200 K for 4.5 ps, cooled it to 1400 K in 9 ps and then to 100 K, and relaxed it. r²SCAN at 500 eV (PAW, Γ point, dipole correction) then relaxed it for up to 12 steps, towards 0.12 eV/Å. Atoms tagged 0 stayed where the potentials put them, and those tagged 2 moved as one body. The undoped stacks' and crystalline oxides' values were calculated beforehand in the DFT code, with the same PAW files. A threshold shift is the vacuum step of a blank, which is the same stack with a layer of HfO₂, less this stack's.", "check_against_measurements": "This method missed its check: for six elements, differences between mean shifts were 0.32 V off, where 0.25 was allowed and predicting no change gives 0.44. That supports a large change's direction, and not its size. The other quantities are unchecked. No measured shift was compared for Ge. No measured shift was compared for Mo.", "limits": "There is no silicon channel, gate metal or fixed charge, and the layer was put at the interface by hand. The potentials have no explicit long-range electrostatics. PET-MAD's energies favour large dipoles more than r²SCAN's do, so it probably exaggerates differences between layers. The slab's free faces can set its gap. The melt's height is fixed by an assumed volume for each oxide, which the added thickness mostly repeats.", "note": "This is one small glass. Its step scatters from glass to glass by 0.6 to 1.2 V, depending on the layer, so only the mean of many is a prediction. A state's shares are as the DFT code divides it among the atoms, and another division would give other shares.", "zero_of_the_shifts": "The blank only adds HfO₂ to HfO₂, which should shift nothing, yet its vacuum step lies 0.26 ± 0.05 V from that of the stack with no layer, for an unknown cause. So the zero of these shifts is unsure by about that much, and those from the blank were mostly more negative than the measured ones.", "threshold_shift_of_all_cells_V": {"mean": -0.362, "standard_error": 0.067, "cells": 127, "mean_from_the_stack_with_no_layer": -0.097}, "r2SCAN": {"vacuum_step_hafnia_less_silica_eV": -1.29, "slab_gap_eV": 2.737, "highest_filled_state_shares": {"O": 0.95, "Si": 0.0, "Hf": 0.04, "Ge": 0.0, "Mo": 0.0}, "lowest_empty_state_shares": {"O": 0.38, "Si": 0.01, "Hf": 0.01, "Ge": 0.01, "Mo": 0.59}, "threshold_shift_V": -0.532, "largest_force_left_eV_per_angstrom": 0.072, "dopants": {"Ge": {"effective_coordination_number": 4.19, "oxygen_bond_angstrom": 1.777, "share_of_its_oxygens_on_Si": 0.13, "share_of_its_oxygens_on_Hf": 0.53}, "Mo": {"effective_coordination_number": 4.45, "oxygen_bond_angstrom": 1.821, "share_of_its_oxygens_on_Si": 0.24, "share_of_its_oxygens_on_Hf": 0.29}}, "Si_O_Si_bridges": 45, "oxygens_on_one_Si": 6, "O_O_bonds": 0}, "structure_from_the_learned_potentials": {"cell_angstrom": [10.5, 10.5, 30.0], "elements": "O O Si O O O O O O Si Si Si Si O O Si O Si O O O Si Si O O Si O O Si O O O O Si O Si Si O O Si O O O O O O O O Si O O O Si O O O O Si Si Si Si O Si Si O O O O O Si O O Hf O O Hf O Hf Hf O O O Hf Hf O O Hf O Hf O Hf O O O Hf O Hf O O O O O Hf O O O O O O O O O O O O O O O O Hf O O Hf Hf O O O Hf O O Hf Hf O O O Hf O O Hf Hf O Hf Hf Hf O O O O Ge Ge O O O Ge O Mo O O O Mo O O O Mo O Mo O O Ge O O O", "tags": "1100100101001000111011101110101010011110011010010110010101100001001110102121212121212111222222121111122122221112111121111112112222112222122121221111111111111111111111111111", "positions_angstrom": [[7.918, 3.847, 13.306], [4.318, 8.596, 9.922], [0.344, 5.976, 6.23], [9.718, 9.804, 5.419], [1.529, 2.911, 13.199], [4.152, 6.838, 7.917], [7.251, 0.693, 5.303], [8.992, 4.305, 11.015], [0.529, 8.757, 7.537], [6.675, 9.439, 12.741], [0.458, 9.596, 8.909], [3.5, 6.407, 6.49], [5.874, 6.438, 12.571], [6.832, 5.11, 6.78], [0.654, 3.058, 7.962], [5.507, 4.121, 6.648], [6.933, 0.102, 9.713], [9.46, 8.565, 11.361], [7.894, 5.707, 9.135], [6.113, 8.684, 7.923], [2.945, 2.133, 8.71], [4.194, 3.003, 9.303], [8.366, 5.77, 10.685], [4.323, 5.068, 6.033], [0.139, 8.81, 12.464], [1.508, 9.614, 12.813], [2.505, 6.768, 10.28], [5.189, 3.599, 8.156], [1.342, 2.029, 8.964], [5.562, 2.706, 5.776], [7.105, 6.022, 11.636], [8.28, 10.356, 7.506], [5.791, 0.044, 11.932], [6.818, 10.139, 8.189], [4.544, 0.043, 5.387], [0.791, 2.058, 12.027], [3.234, 5.551, 11.065], [5.931, 8.014, 12.943], [9.728, 9.313, 9.932], [5.759, 1.071, 5.94], [3.595, 9.379, 7.537], [4.568, 6.179, 11.679], [5.005, 1.974, 10.257], [9.48, 6.137, 7.16], [9.707, 2.134, 12.318], [8.721, 3.647, 7.51], [3.735, 7.748, 5.528], [1.773, 9.219, 9.768], [0.486, 8.895, 5.903], [1.072, 2.493, 10.496], [9.4, 6.977, 10.999], [1.92, 6.02, 6.708], [4.563, 8.34, 8.341], [7.329, 2.184, 11.307], [1.916, 9.595, 5.458], [3.572, 4.247, 10.17], [0.292, 7.362, 5.334], [2.838, 8.334, 10.566], [6.249, 1.097, 10.794], [8.717, 0.44, 6.035], [3.476, 9.358, 5.909], [0.119, 4.393, 5.751], [10.071, 3.192, 6.745], [8.461, 3.104, 11.974], [9.642, 1.796, 6.033], [0.574, 0.648, 8.533], [2.743, 8.793, 12.127], [1.376, 0.573, 12.146], [2.212, 5.307, 12.285], [8.234, 5.179, 7.647], [8.084, 9.127, 11.987], [5.866, 0.78, 7.536], [6.646, 5.763, 23.17], [8.524, 7.73, 19.121], [4.898, 6.877, 22.88], [6.884, 6.526, 19.258], [6.645, 4.39, 24.643], [4.924, 4.181, 20.628], [1.399, 3.1, 24.271], [6.456, 8.151, 20.477], [3.148, 4.39, 24.641], [6.661, 0.188, 21.05], [8.398, 8.35, 24.266], [3.017, 1.353, 19.108], [1.4, 9.605, 22.684], [6.896, 10.176, 14.153], [8.455, 3.934, 20.581], [10.316, 2.892, 21.035], [3.146, 5.763, 23.168], [3.147, 9.64, 24.642], [10.148, 0.517, 23.166], [10.147, 4.393, 24.643], [3.148, 1.95, 24.697], [6.648, 7.199, 24.695], [1.396, 9.256, 20.566], [1.399, 4.354, 22.687], [10.197, 6.692, 19.331], [10.227, 5.436, 20.982], [6.495, 2.425, 14.815], [6.532, 2.991, 20.248], [6.528, 6.941, 17.352], [8.396, 4.355, 22.688], [8.398, 3.099, 24.27], [6.029, 9.654, 16.602], [10.148, 1.951, 24.695], [3.147, 7.199, 24.693], [4.898, 1.628, 22.88], [10.148, 7.202, 24.694], [6.371, 1.664, 17.255], [10.028, 6.532, 17.045], [3.072, 0.21, 20.985], [8.396, 9.604, 22.682], [1.184, 2.696, 18.936], [9.99, 0.244, 21.022], [1.39, 7.824, 19.004], [4.957, 5.597, 19.252], [8.397, 6.879, 22.879], [3.078, 5.487, 21.009], [6.751, 5.372, 21.082], [6.868, 1.246, 19.158], [8.21, 3.922, 16.167], [8.483, 5.205, 19.072], [2.062, 3.902, 17.288], [6.647, 0.514, 23.17], [3.278, 2.931, 20.545], [8.778, 2.273, 19.255], [10.147, 9.643, 24.636], [1.399, 8.35, 24.267], [4.897, 9.601, 22.685], [1.399, 1.631, 22.88], [8.344, 9.231, 20.541], [1.481, 4.049, 20.612], [4.898, 4.352, 22.685], [6.648, 1.949, 24.696], [6.648, 9.64, 24.641], [4.898, 8.347, 24.269], [10.192, 8.179, 20.843], [8.397, 1.63, 22.879], [3.147, 0.514, 23.171], [3.125, 6.7, 19.232], [1.397, 6.879, 22.878], [4.848, 9.442, 20.529], [10.147, 5.765, 23.171], [4.898, 3.098, 24.268], [3.173, 5.695, 17.27], [3.213, 8.179, 20.724], [0.155, 3.974, 16.498], [4.894, 0.478, 19.189], [5.332, 8.122, 16.986], [4.216, 5.679, 15.815], [3.572, 2.822, 17.884], [4.42, 7.416, 15.613], [5.557, 4.59, 16.129], [10.341, 1.548, 19.77], [4.39, 8.242, 18.492], [6.806, 0.658, 15.785], [2.922, 4.63, 15.057], [1.462, 5.23, 18.943], [5.751, 5.45, 13.867], [9.683, 5.349, 15.81], [2.883, 0.052, 17.252], [4.3, 0.845, 15.025], [8.165, 10.311, 18.943], [6.941, 4.159, 14.904], [8.454, 0.627, 16.033], [2.707, 0.609, 15.598], [0.339, 5.448, 14.324], [1.122, 0.31, 19.218], [1.743, 4.547, 13.733], [1.935, 2.168, 15.837], [1.818, 9.902, 14.405], [8.19, 5.897, 14.938]]}, "structure_after_r2SCAN": {"cell_angstrom": [10.5, 10.5, 30.0], "elements": "O O Si O O O O O O Si Si Si Si O O Si O Si O O O Si Si O O Si O O Si O O O O Si O Si Si O O Si O O O O O O O O Si O O O Si O O O O Si Si Si Si O Si Si O O O O O Si O O Hf O O Hf O Hf Hf O O O Hf Hf O O Hf O Hf O Hf O O O Hf O Hf O O O O O Hf O O O O O O O O O O O O O O O O Hf O O Hf Hf O O O Hf O O Hf Hf O O O Hf O O Hf Hf O Hf Hf Hf O O O O Ge Ge O O O Ge O Mo O O O Mo O O O Mo O Mo O O Ge O O O", "tags": "1100100101001000111011101110101010011110011010010110010101100001001110102121212121212111222222121111122122221112111121111112112222112222122121221111111111111111111111111111", "positions_angstrom": [[8.014, 3.546, 13.35], [4.32, 8.567, 9.925], [0.344, 5.976, 6.23], [9.718, 9.804, 5.419], [1.344, 2.731, 13.218], [4.152, 6.838, 7.917], [7.251, 0.693, 5.303], [8.918, 4.144, 10.994], [0.529, 8.757, 7.537], [6.623, 9.198, 12.682], [0.458, 9.596, 8.909], [3.5, 6.407, 6.49], [5.84, 6.162, 12.659], [6.832, 5.11, 6.78], [0.654, 3.058, 7.962], [5.507, 4.121, 6.648], [6.92, 0.042, 9.724], [9.41, 8.416, 11.294], [7.863, 5.646, 9.136], [6.113, 8.684, 7.923], [2.957, 2.101, 8.609], [4.202, 2.928, 9.269], [8.299, 5.618, 10.691], [4.323, 5.068, 6.033], [0.07, 8.654, 12.418], [1.453, 9.419, 12.77], [2.582, 6.676, 10.243], [5.189, 3.599, 8.156], [1.369, 2.016, 8.934], [5.562, 2.706, 5.776], [6.991, 5.803, 11.591], [8.28, 10.356, 7.506], [5.742, -0.135, 11.939], [6.818, 10.139, 8.189], [4.544, 0.043, 5.387], [0.761, 1.876, 11.979], [3.168, 5.411, 11.07], [5.899, 7.771, 12.932], [9.725, 9.214, 9.9], [5.759, 1.071, 5.94], [3.595, 9.379, 7.537], [4.418, 5.895, 11.948], [4.942, 1.835, 10.218], [9.48, 6.137, 7.16], [9.652, 1.865, 12.092], [8.721, 3.647, 7.51], [3.735, 7.748, 5.528], [1.77, 9.156, 9.754], [0.486, 8.895, 5.903], [1.173, 2.381, 10.5], [9.342, 6.819, 10.992], [1.92, 6.02, 6.708], [4.563, 8.34, 8.341], [7.187, 2.08, 11.363], [1.916, 9.595, 5.458], [3.587, 4.152, 10.151], [0.292, 7.362, 5.334], [2.836, 8.248, 10.53], [6.166, 0.962, 10.818], [8.717, 0.44, 6.035], [3.476, 9.358, 5.909], [0.119, 4.393, 5.751], [10.071, 3.192, 6.745], [8.431, 2.906, 11.927], [9.642, 1.796, 6.033], [0.574, 0.648, 8.533], [2.707, 8.626, 12.103], [1.362, 0.4, 12.157], [1.931, 5.089, 12.063], [8.234, 5.179, 7.647], [7.998, 8.935, 11.862], [5.866, 0.78, 7.536], [6.724, 4.837, 23.208], [8.599, 6.867, 19.224], [4.975, 5.95, 22.916], [6.952, 5.685, 19.273], [6.722, 3.464, 24.68], [4.975, 3.33, 20.637], [1.476, 2.173, 24.308], [6.513, 7.273, 20.518], [3.226, 3.464, 24.678], [6.73, -0.69, 21.076], [8.475, 7.423, 24.303], [3.112, 0.547, 19.166], [1.478, 8.678, 22.721], [6.965, 9.84, 14.117], [8.511, 3.07, 20.612], [10.397, 2.006, 21.091], [3.224, 4.837, 23.205], [3.224, 8.714, 24.68], [10.225, -0.41, 23.204], [10.225, 3.466, 24.68], [3.225, 1.023, 24.734], [6.725, 6.273, 24.732], [1.489, 8.398, 20.606], [1.476, 3.428, 22.724], [10.287, 5.865, 19.418], [10.301, 4.543, 21.027], [6.697, 1.965, 14.918], [6.59, 2.119, 20.297], [6.611, 6.318, 17.427], [8.473, 3.428, 22.725], [8.475, 2.173, 24.307], [6.131, 9.033, 16.57], [10.225, 1.025, 24.732], [3.224, 6.273, 24.73], [4.975, 0.702, 22.917], [10.225, 6.276, 24.731], [6.392, 1.04, 17.334], [10.122, 5.915, 17.208], [3.163, -0.681, 21.019], [8.473, 8.678, 22.72], [1.22, 1.897, 18.949], [10.049, -0.634, 21.044], [1.479, 7.008, 19.059], [5.018, 4.77, 19.252], [8.474, 5.953, 22.916], [3.173, 4.608, 21.04], [6.804, 4.488, 21.102], [6.923, 0.405, 19.184], [8.38, 3.416, 16.207], [8.553, 4.352, 19.117], [2.11, 3.135, 17.397], [6.724, -0.413, 23.207], [3.322, 2.046, 20.655], [8.842, 1.404, 19.306], [10.224, 8.716, 24.673], [1.476, 7.423, 24.304], [4.974, 8.675, 22.722], [1.476, 0.705, 22.917], [8.403, 8.379, 20.576], [1.55, 3.191, 20.666], [4.976, 3.426, 22.722], [6.726, 1.023, 24.733], [6.725, 8.714, 24.678], [4.975, 7.421, 24.306], [10.288, 7.32, 20.906], [8.474, 0.704, 22.916], [3.224, -0.412, 23.208], [3.219, 5.884, 19.252], [1.474, 5.953, 22.915], [4.921, 8.577, 20.552], [10.224, 4.838, 23.208], [4.976, 2.172, 24.306], [3.183, 4.918, 17.173], [3.303, 7.29, 20.776], [0.318, 3.423, 16.432], [4.958, -0.348, 19.217], [5.437, 7.517, 17.048], [4.246, 5.136, 15.727], [3.66, 2.127, 18.074], [4.439, 6.881, 15.723], [5.604, 4.061, 16.09], [10.41, 0.694, 19.821], [4.456, 7.517, 18.55], [6.888, 0.124, 15.83], [3.205, 4.328, 14.561], [1.57, 4.436, 19.019], [5.911, 5.164, 13.944], [9.805, 4.838, 15.883], [2.913, -0.549, 17.201], [4.435, 0.206, 14.999], [8.196, 9.446, 18.962], [7.069, 3.729, 14.97], [8.526, 0.038, 16.127], [2.832, 0.084, 15.568], [0.455, 5.213, 14.446], [1.228, -0.497, 19.291], [1.754, 4.366, 13.608], [2.215, 1.72, 15.778], [1.77, 9.57, 14.375], [8.273, 5.44, 15.115]]}, "run_times": ["melt and quench of 2 cells with the learned potential PET-MAD, 64 runs (172 atoms): 2,213 to 8,244 s each on 4 vCPUs (AMD EPYC, Intel Xeon).", "r²SCAN relaxation, 128 runs (172 atoms): 115 to 1,035 s each on 16 vCPUs (AMD EPYC, Intel Xeon).", "HSE06 single point, 4 runs (172 atoms): 483 to 725 s each on 16 vCPUs (AMD EPYC, Intel Xeon)."]}